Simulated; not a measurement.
{"formula": "Ti", "space_group": "P6_3/mmc", "property": "surface energy and work function", "of": {"face": "(1 0 -1 1)", "termination": "Ti, with Ti at 0.37 Å beneath it as cut"}, "method": {"name": "r²SCAN on a slab", "program": "dft", "known_error": "In our r²SCAN tests, work functions were 0.2 eV too low on average and up to 0.7 (37 faces of 16 crystals), and five elements' mean surface energies within 21% of measurement; compounds' are untested."}, "notes": ["The surface stress is rough: in our test on one face of a metal, it went from 0.8 to 1.9 N/m with the mesh and the thickness.", "The cut breaks 45.1 Ti–Ti (2.87 to 2.94 Å) bonds per nm², for the two new faces together.", "The slab is bare and stoichiometric. A learned potential (PET-OMat) chose its cut and starting positions, from which r²SCAN relaxed it. A reconstruction may have been missed, and no other thickness was tried.", "The remaining notes are on the crystal's structure and ground state.", "A real form can lie above another if it is made at high pressure or temperature. DFT can also misrank two forms, as r²SCAN puts rutile above anatase, and hcp Co above bcc."], "caution": "The crystal's structure or ground state is in some doubt; see the notes after the results.", "structure": {"cell": {"a": 2.936, "c": 4.638}, "sites": [["Ti", "2c", "1/3", "2/3", 0.25]], "relaxed_in": "r²SCAN", "starting_structure": "a measured one from the Crystallography Open Database", "slab": {"atoms": 14, "thickness_A": 15.6, "surface_cell": {"a": 2.94, "b": 5.49, "gamma": 74.5}}}, "values": {"surface_energy_J_per_m2": 2.12, "work_function_eV": 3.98, "tensile_surface_stress_averaged_over_directions_N_per_m": 1.2, "outer_atoms_move_out_from_slab_middle_A": {"Ti": -0.09}}, "measured": ["The measured work function is 4.33 ± 0.1 eV, at room temperature, by photoelectric yield, on a polycrystalline film (Eastman, Physical Review B, 1970).", "A measured value depends on the face, and on how clean and flat the surface was.", "Measured on Ti (P63/mmc): mean surface energy 1.7 J/m².", "Measured on Ti (P63/mmc): work function 4.14 eV (contact potential).", "Measured on Ti (P63/mmc): work function 4.33 eV (approximate).", "Measured on Ti (P63/mmc): work function 4.33 eV."], "ground_state": {"method": "r²SCAN", "program": "dft", "energy_above_hull_meV_per_atom": 22, "magnetic_order": "none"}, "notes_on_the_results": {"notes": ["The remaining notes are on the crystal's structure and ground state.", "The crystal lies 22 meV per atom above another structure of this formula, one from the Materials Project in space group P6/mmm."]}, "run_times": {"this_property": ["The learned potential PET-OMat, first guess at the structure, which DFT may not use (2 atoms): 8 s on 4 vCPUs (AMD EPYC).", "The learned potential PET-OMat, screening and relaxations of candidate slabs, 3 runs (at most 112 atoms): from 13 s (1 face) to 60 s (12 faces) on 16 vCPUs (AMD EPYC), summing to 90 s.", "r²SCAN relaxation in a fixed cell, 2 runs (cell with vacuum, 4 steps): 37 s (14 atoms, 91 k-points) and 47 s (12 atoms, 104 k-points) on 16 vCPUs (AMD EPYC).", "r²SCAN relaxation in a fixed cell (6 atoms, 169 k-points, cell with vacuum, 4 steps): 16 s on 4 vCPUs (Intel Xeon).", "r²SCAN single point, 2 runs (cell with vacuum): 14 s (12 atoms, 228 k-points) and 49 s (14 atoms, 190 k-points) on 16 vCPUs.", "r²SCAN single point, 4 runs: from 5 s (2 atoms, 5,054 k-points) to 31 s (2 atoms, 5,700 k-points) on 4 vCPUs (Intel Xeon), summing to 66 s.", "Together these used 69 vCPU-minutes.", "These runs were for 3 cuts of its faces together."]}}